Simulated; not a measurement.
{"formula": "Ti3NiAl2N", "space_group": "Fd-3m", "property": "vacancy", "of": {"defect": "Ti vacancy", "charge": 0}, "method": {"name": "r²SCAN supercell, relaxed in a fixed cell", "program": "dft", "known_error": "In 25 pure metals the vacancy's energy was 0.3 eV from the measured one on average and up to 1.1 eV off; no alloy or metallic compound was checked, and of magnetic compounds only two oxides, whose O vacancies were 0.3 and 0.9 eV too high."}, "notes": ["It is in a supercell of 56 atoms that repeats every 8.0 Å.", "In the compound the chemical potential of Ti is at most its element's, and wherever it is lower, the vacancy costs less by as much."], "values": {"formation_energy_with_its_atom_put_in_its_element_eV": 3.99, "the_same_with_no_atom_moved_eV": 4.33, "element_as": "ω-Ti (space group P6/mmm, lower in r²SCAN than its usual form)", "change_of_net_moment_muB": 0.0}, "structure": {"origin_choice": 2, "cell": {"a": 11.318}, "sites": [["Ti", "48f", 0.4397, 0.125, 0.125], ["Ni", "16c", 0, 0, 0], ["Al", "32e", 0.2074, 0.2074, 0.2074], ["N", "16d", 0.5, 0.5, 0.5]], "relaxed_in": "r²SCAN", "starting_structure": "a measured one from the Crystallography Open Database"}, "ground_state": {"method": "r²SCAN", "program": "dft", "energy_above_hull_meV_per_atom": 0, "magnetic_order": "none"}, "notes_on_the_results": {"notes": ["Relaxing moves the nearest atoms: 2 N by 0.09 Å outwards.", "A learned potential (PET-OMat) gave DFT its first guess, and found no other low minimum by pushing the atoms around this vacancy."]}, "run_times": {"this_property": ["The learned potential PET-OMat, relaxations of a supercell with a vacancy (55 atoms, 1 defect position): 32 s on 16 vCPUs (AMD EPYC).", "r²SCAN relaxation in a fixed cell, 2 runs (25 k-points, 5 steps): 34 s (56 atoms) and 37 s (55 atoms) on 16 vCPUs (AMD EPYC).", "r²SCAN single point, 5 runs: from 27 s (55 atoms, 25 k-points) to 1.9 min (28 atoms, 392 k-points) on 16 vCPUs (AMD EPYC), summing to 5.7 min.", "r²SCAN single point (28 atoms, 50 k-points): 13 s on 4 vCPUs (AMD EPYC).", "Together these used 2.0 vCPU-hours.", "Its runs, timed or not, include those on the perfect crystal, but not any shared ones behind its element's energy."]}}